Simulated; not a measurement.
{"formula": "MgMnAu2", "space_group": "P4/mmm", "property": "Mössbauer parameters", "of": {"nucleus": "197Au"}, "method": {"name": "r²SCAN", "program": "dft", "known_error": "Those of linear gold(I) were 11 to 38% too small, and those of square-planar gold(III) up to 1.9 mm/s off, most of all where the measured one is near zero. These runs use the DFT code's usual PAW data, as the ground state did."}, "notes": ["The hyperfine field rests on the calculated magnetic order, leaves out its orbital and dipolar parts, which can be as large, and isn't given as a value. It has hardly been tested at this nucleus, and may be several times off.", "Spin–orbit coupling is left out, which can move the gradients at and beside Au. In our tests it moved some heavy elements' by next to nothing, and Bi's in Bi₂Se₃ by over half.", "The gradients are those of the magnetic state, whose order, uneven filling of the orbitals or slight distortion can give a site a gradient or an asymmetry that the structure's symmetry forbids.", "The line was fitted to shifts from −1.47 to +2.45 mm/s, so one outside that range may be further off.", "The remaining notes are on the crystal's structure and ground state.", "r²SCAN can give a metal moments that are too large, or that the real one lacks, and can choose the wrong order."], "caution": "Some of these results are doubtful; see the notes after them.", "structure": {"cell": {"a": 3.246, "c": 6.467}, "sites": [["Mg", "1a", 0, 0, 0], ["Mn", "1b", 0, 0, 0.5], ["Au", "2h", 0.5, 0.5, 0.2575]], "relaxed_in": "r²SCAN", "starting_structure": "a calculated one from the Alexandria database"}, "values": {"sites": {"Au": {"isomer_shift_mm_per_s": null, "quadrupole_splitting_mm_per_s": -0.02, "contact_hyperfine_field_T": null}}}, "ground_state": {"method": "r²SCAN", "program": "dft", "energy_above_hull_meV_per_atom": 23, "magnetic_order": "ferromagnetic", "kind_of_order_is_decided_in_this_method": false}, "notes_on_the_results": {"notes": ["The parameters are for atoms at rest. Velocities are for the γ ray of 77.3 keV. The splitting has the sign of eQVzz, for the ground level's tabulated quadrupole moment Q of +547 mb (Stone, IAEA, INDC(NDS)-0833, 2021).", "At Au the isomer shift comes out as +3.88 mm/s.", "At Au, a coarser mesh of k-points changes the quadrupole splitting by 0.01 mm/s.", "So its gradient, in 10²¹ V/m², isn't given as a value: Vzz = −0.21 along c and η = 0.", "At Au the calculation gives a contact hyperfine field of −126.0 T, counted as positive along the crystal's net spin moment.", "By Löwdin's projections in the DFT code, Au's d orbitals hold 9.77 electrons, and dxy + dx²−y² − (dxz + dyz)/2 − dz² is 0.00, with z along the axis of Vzz. These counts move charge from anions to cations, so they compare only between sites with like neighbours, and to about 0.03 electron. A positive imbalance makes Vzz more positive, but uneven p orbitals, which aren't counted, often outweigh it.", "The isomer shift is against a source in Pt, from the density at the nucleus by a straight line that is fitted to the measured shifts of 12 sites. It misses those by nearly a fifth of their range, so the shift isn't given as a value.", "The remaining notes are on the crystal's structure and ground state.", "The magnetic order is undecided, since the lowest states are too close to rank with confidence."]}, "run_times": {"this_property": ["r²SCAN single point with electric field gradients (4 atoms, 13,872 k-points, spin-polarised): 34 s on 16 vCPUs (Intel Xeon).", "r²SCAN single point with electric field gradients on a coarser k-mesh as a check (4 atoms, 5,776 k-points, spin-polarised): 83 s on 4 vCPUs (Intel Xeon).", "r²SCAN single point (4 atoms, 3,072 k-points, spin-polarised): 67 s on 4 vCPUs (Intel Xeon).", "Together these used 19 vCPU-minutes."]}}